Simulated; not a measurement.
{"formula": "GaAlP2", "space_group": "P-4m2", "property": "point defect", "of": {"defect": "Ni on Ga's site"}, "method": {"name": "HSE06 supercell at one k-point, with the atoms held where r²SCAN left them after a search in PBEsol, and corrected for its size", "program": "VASP 6.6.1, with our DFT code for the band gap and the permittivities, and pydefect 0.10.1 for the correction", "known_error": "Twelve levels of V to Ni in five semiconductors, none an oxide or halide, lay 0.2 eV too near the valence band on average and up to 0.75."}, "notes": ["Charges from +3 to −3 were calculated, in a supercell of 48 atoms whose images lie 10.2 Å apart. There, at one mean-value k-point, away from Γ, VASP relaxed 31 defect structures with PBEsol, and then, with r²SCAN, the best at each charge that the defect held. A relaxation stops, often at its first step in the second functional, once it is predicted to gain under 4 meV more in the first or 8 meV in the second, and that gain is counted. One that runs out of steps may have up to 50 meV left. The size correction (after Kumagai and Oba) uses a static permittivity of 10.4 to 10.5 by axis.", "VASP then ran HSE06 on six of the defect's structures and on the perfect cell, with the atoms held. Those are the states that were stable in r²SCAN or might become so, and the hybrid hasn't tested any other charge. The valence-band top is the perfect cell's highest level, moved by r²SCAN's step from its k-point to the true top, and the gap of 2.3 eV is HSE06's by our DFT code.", "Only the nearest neighbours are listed, so longer bonds may be left out.", "The remaining notes are on the crystal's structure and ground state.", "The gap in r²SCAN is typically 20 to 30% too narrow, by our tests."], "caution": "Some of these results are doubtful; see the notes after them.", "values": {"host_band_gap_eV": 2.29, "stable_charges": [0, -1, -2], "transition_levels": [{"charges": "0/-1", "above_valence_band_eV": 0.67, "below_conduction_band_eV": 1.62}, {"charges": "-1/-2", "above_valence_band_eV": 1.99, "below_conduction_band_eV": 0.3}]}, "structure": {"cell": {"a": 3.867, "c": 5.464}, "sites": [["Ga", "1a", 0, 0, 0], ["Al", "1c", 0.5, 0.5, 0.5], ["P", "2g", 0, 0.5, 0.2501]], "relaxed_in": "r²SCAN", "starting_structure": "a calculated one from the Materials Project"}, "ground_state": {"method": "r²SCAN", "program": "our DFT code", "energy_above_hull_meV_per_atom": 4, "magnetic_order": "none"}, "notes_on_the_results": {"notes": ["As the Fermi level rises through the gap, the defect's charge goes from 0 to −1, then −2. (0/−1) lies 0.67 eV above the valence-band top and 1.62 eV below the conduction-band bottom. (−1/−2) lies 1.99 eV above the valence-band top and 0.30 eV below the conduction-band bottom. No positive state was found to be stable in the gap (though the crossing (+1/0) lies only 0.32 eV inside the valence band).", "Counting from the valence-band top, the study from r²SCAN's energies, in the same gap, has (+1/0) at 0.05 eV; (0/−1) at 0.96 eV; (−1/−2) at 1.96 eV.", "At a charge of −1, with two unpaired electrons and 83% of the atoms' spin on one Ni, it has 4 P at 2.27 Å, where Ga had 4 P at 2.37 Å. At a charge of −2, with one unpaired electron and 91% of the atoms' spin on one Ni, it has 4 P at 2.24 Å, where Ga had 4 P at 2.37 Å. At a charge of 0, with three unpaired electrons and 65% of the atoms' spin on one Ni, it has 4 P at 2.27 Å, where Ga had 4 P at 2.37 Å.", "Where Ni has a partly filled d or f shell, its levels are less sure, since its structures and spins are r²SCAN's, and a hybrid too can misplace such a shell. That near the conduction-band bottom, and at so high a charge, (−1/−2) may not lie in the gap at all, given the error of the correction for the cell's size.", "Another form of this crystal is 1 meV per atom lower, so this one may be unstable to a distortion that this supercell can't hold."]}, "run_times": {"this_property": ["Our DFT code, r²SCAN single point (4 atoms, 108 k-points): 3 s on 4 vCPUs (AMD EPYC 9R45).", "Our DFT code, HSE06 single point with band energies (4 atoms, 108 k-points, bands at 1 k-point): 12 s on 16 vCPUs (Intel Xeon).", "Our DFT code, r²SCAN single point with band energies (4 atoms, 216 k-points, bands at 4 k-points): 5 s on 4 vCPUs (Intel Xeon 6975P-C).", "Our DFT code, r²SCAN DFPT Γ-point phonons, permittivity and Born charges with their ground state (4 atoms, 245 k-points, 700-point k-mesh for the density and further k-points of its own for the field's response): 22 s on 4 vCPUs (Intel Xeon 6975P-C).", "pydefect, finite-size charge corrections, 38 runs: 1 to 4 s each on 4 vCPUs, summing to 79 s.", "Its runs, timed or not, include those on the perfect crystal, and the semilocal search for the defect's structures."]}}